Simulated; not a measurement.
{"formula": "CsTl2PuBr6", "space_group": "P2_1/c", "property": "magnetic ground state among collinear orders", "method": {"name": "r²SCAN+U (U = 1 eV on Pu)", "program": "dft", "known_error": "Our tests don't give its error for the magnetic order of a compound of Np or Pu, and it can choose the wrong order, or give one to a crystal that really has none."}, "notes": ["The moments are spins alone, and a site's is that within a sphere whose radius is about 0.4 of its atom's shortest bond.", "The values with spin–orbit coupling rest on a further run, with no atom moved and the spins started along c. All the others leave it out. A small change in an actinide's spin doesn't show that the coupling matters little.", "The moments on plutonium are the spins alone, without the orbital moment, which opposes the spin and is usually as large or larger. The real moments on plutonium, and their order, may be quite different, or they may vanish. With five 5f electrons plutonium's real moment is about 1 μB at most, and with six it is zero, so a larger spin here doesn't mean a larger real moment.", "With spin–orbit coupling a gap in r²SCAN+U is usually too narrow, so it needn't be nearer the real one than the gap without."], "caution": "Some of these results are doubtful; see the notes after them.", "structure": {"cell": {"a": 7.835, "b": 9.144, "c": 13.248, "beta": 121.32}, "sites": [["Cs", "2a", 0, 0, 0], ["Tl", "4e", 0.1999, 0.0623, 0.7238], ["Pu", "2d", 0.5, 0, 0.5], ["Br", "4e", 0.1543, 0.1524, 0.4682], ["Br", "4e", 0.2357, 0.7484, 0.8846], ["Br", "4e", 0.4356, 0.1101, 0.279]], "relaxed_in": "r²SCAN+U (U = 1 eV on Pu)", "starting_structure": "a calculated one from the Alexandria database"}, "values": {"magnetic_order": "ferromagnetic", "kind_of_order_is_decided_in_this_method": false, "net_moment_μB_per_formula_unit": 5.0, "magnetisation_T": 0.14, "site_moments_μB": {"Pu": 4.81}, "with_spin_orbit": {"sizes_of_spin_moments_μB": {"Pu": 4.64}, "net_spin_moment_μB_per_formula_unit": 4.85}, "without_it_on_the_same_k_points": {"sizes_of_spin_moments_μB": {"Pu": 4.81}, "net_spin_moment_μB_per_formula_unit": 5.0}}, "ground_state": {"method": "r²SCAN+U", "program": "dft", "energy_above_hull_meV_per_atom": 28}, "notes_on_the_results": {"notes": ["The magnetic order is undecided, since the lowest states are too close to rank with confidence. One of them has opposed spins and no net moment, and the values are for another. The spins lie 7.8 Å or more apart and hardly couple, so they would be paramagnetic at all but the lowest temperatures.", "This is the lowest state found from six collinear starts. With the full k-points, and relaxed only where that promised a gain, the best other state, in which the share of Pu–Pu pairs that are opposed is all at 7.83 Å and none at 8.05 Å, lies within 0.1 meV per Pu of it.", "The electrons with a U may settle in several states, and this is the lowest that a search found in this cell."]}}